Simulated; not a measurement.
{"formula": "Sr2CaPt4Ga3", "space_group": "P-4m2", "property": "optical response and colour of a metal", "method": {"name": "r²SCAN", "program": "dft", "known_error": "In our tests on 21 metals, its reflectance near 633 nm missed the measured one by 4 percentage points in the median, but by 19 to 28 in copper, TiN and AuAl₂, and in an earlier test by 38 in VN."}, "notes": ["The spectrum is that of independent particles, without local fields or spin–orbit coupling. The free electrons' damping isn't calculated, but taken as 0.1 eV. The transitions between bands are smeared by 0.1 eV, and their lifetimes, which would smooth peaks and dips, are left out.", "A reflectance is a flat surface's at normal incidence, and the colour is that of its mirror reflection in daylight. They and ε are means over polarisations. The film is free-standing and has that mean ε, and the sunlight is AM1.5G. The sphere is far smaller than the wavelength, and a value for a range is a mean over photon energy. The dip is the lowest clear local minimum from 390 to 750 nm, and its place is only rough.", "The lowest plasmon is taken as the first energy at which ε₁ rises through zero with an ε₂ under 2, or under 5 if that zero is sharp. The strongest peak of energy loss can lie far higher. Over 8 eV ε₁ often grazes zero, so the plasmon can be many eV wide, and another zero could have counted. Its energy hasn't been tested against measurement."], "values": {"unscreened_plasma_energy_of_free_electrons_eV": 3.92, "least_unscreened_plasma_energy_over_polarisations_eV": 3.48, "polarisation_of_plasmon_and_onset": "across c", "lowest_plasmon_eV": 12.4, "interband_onset_eV": null, "reflectance_percent": {"450 nm": 37, "550 nm": 49, "633 nm": 52, "650 nm": 54}, "permittivity_at_633_nm": {"ε1": -4.7, "ε2": 9.3}, "dip_in_reflectance": {"wavelength_nm": 440, "reflectance_percent": 36}, "interband_ε2": {"0.5 eV": 71, "0.75 eV": 50, "1 eV": 24, "1.25 eV": 22, "1.5 eV": 19, "2 eV": 8.9, "3 eV": 9.6, "5 eV": 5.3}, "plasmonic_quality_−ε1/ε2_at_633_nm": 0.51, "colour_CIELAB": {"L*": 75, "a*": -3, "b*": 11, "C*": 11}, "sunlight_absorbed_by_an_opaque_piece_percent": 41, "daylight_through_a_10_nm_film_percent": 41, "width_of_hyperbolic_range_eV": 0.0, "absorption_of_a_small_sphere_in_water_um2_per_um3": {"400 to 700 nm": 25, "700 to 1350 nm": 7.2}, "mean_interband_ε2_from_800_to_2500_nm": 35}, "structure": {"cell": {"a": 4.372, "c": 11.059}, "sites": [["Sr", "2g", 0, 0.5, 0.2691], ["Ca", "1a", 0, 0, 0], ["Pt", "1c", 0.5, 0.5, 0.5], ["Pt", "1d", 0, 0, 0.5], ["Pt", "2g", 0, 0.5, 0.8447], ["Ga", "1b", 0.5, 0.5, 0], ["Ga", "2g", 0, 0.5, 0.6161]], "relaxed_in": "r²SCAN", "starting_structure": "a calculated one from the Alexandria database"}, "ground_state": {"method": "r²SCAN", "program": "dft", "energy_above_hull_meV_per_atom": 60, "magnetic_order": "none"}, "notes_on_the_results": {"notes": ["The free electrons' plasma energy is 3.92 eV (4.1 across c and 3.5 along c). The plasmon is given for light polarised across c, where the crystal conducts best. That polarisation's ε₁ first rises through zero at 2.00 eV, but with an ε₂ of 8.9 that is too damped to count as a plasmon. The lowest zero that is sharp, or has little loss, is the plasmon at 12.40 eV. By axis, the lowest plasmons are: none under 8 eV (a zero at 2.00 eV is too damped) across c and 5.84 eV (a zero at 0.40 eV is too damped) along c.", "Up to 8 eV, the mean ε₂ of the transitions between bands has a local peak of 11 at 3.2 eV. For light polarised across c, the ε₂ of the transitions between bands is already over 1 at 0.3 eV, the lowest energy that is looked at, so no onset is given. A clear window, in which it stays under 1 just above the plasmon, is looked for only where the plasmon lies under 5 eV.", "At 633 nm, by axis, ε is −0.75 + 8.8i across c and −13 + 10i along c. Depending on the polarisation, it reflects 42% across c and 73% along c, a contrast of 31 points.", "Between 0.5 and 5 eV, a small sphere of it in water absorbs with its most prominent peak at 2.63 eV, where its cross-section for each volume is 34 μm² per μm³ and ε is −2.6 + 5.3i for the polarisation that absorbs most. By 5 eV that cross-section has risen further, to 75. The sphere's plasmon needs ε₁ near −3.5 and a small ε₂.", "From 2.01 eV to 2.81 eV, ε₁ is negative for one polarisation and positive for another, and that is the widest of several such stretches. But to count as hyperbolic it has to be larger in size than ε₂ in both, and no such range is 0.05 eV wide. Within that stretch it comes nearest at 2.16 eV, where ε is 1.5 + 10i across c and −8.3 + 8.7i along c."]}, "run_times": {"this_property": ["r²SCAN single point with independent-particle optics (10 atoms, 294 k-points, 147-point k-mesh for the optics, 170 bands, k·p interpolation between the k-points): 90 s on 4 vCPUs (AMD EPYC)."]}}